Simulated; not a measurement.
{"formula": "Mo3Al", "space_group": "Pm-3n", "property": "relaxed structure and ground state", "method": {"name": "BLYP", "program": "dft", "in_general": "The crystal is relaxed with density functional theory in a plane-wave PAW code, using BLYP, a GGA functional, with spin. DFT starts from a learned potential's guess (PET-MAD or PET-OMat) where that lies near the starting structure, and from the starting structure too where the guess goes far. A few collinear magnetic orders are tried wherever a moment survives, and the relaxation keeps the starting symmetry unless such an order lowers it. All this is at 0 K, for perfectly ordered crystals, without zero-point energy, spin–orbit coupling, a Hubbard U or long-range dispersion forces."}, "values": {"volume_Å3_per_atom": 15.87, "density_g_per_cm3": 8.24, "formation_energy_eV_per_atom": -0.232, "band_gap_eV": 0.0, "magnetic_order": "none"}, "structure": {"cell": {"a": 5.026}, "sites": [["Mo", "6c", 0.25, 0, 0.5], ["Al", "2a", 0, 0, 0]], "relaxed_in": "BLYP", "starting_structure": "a calculated one from the Materials Project", "before_relaxation": {"space_group": "Pm-3n", "cell": {"a": 4.951}, "sites": [["Mo", "6c", 0.25, 0, 0.5], ["Al", "2a", 0, 0, 0]]}}, "notes_on_the_results": {"notes": ["Relaxed Mo₃Al: space group Pm-3n, 8 atoms in the primitive cell, 15.87 Å³ per atom, 8.24 g/cm³", "Neighbours: Mo has 10 Mo (2 at 2.51 and 8 at 3.08 Å) and 4 Al at 2.81 Å. Al has 12 Mo at 2.81 Å [icosahedron].", "Formation energy: −0.232 eV per atom, from bcc Mo (space group Im-3m) and fcc Al (space group Fm-3m).", "Magnetism: no moments. No lower state came from starting with parallel spins.", "Band gap (BLYP): none, so it is a metal. The density of states at the Fermi level, averaged over about 0.1 eV, is 0.49 per eV per atom."]}, "run_times": {"this_calculation": ["BLYP single point, 5 runs (8 atoms): from 7 s (256 k-points, light settings) to 10 s (686 k-points) on 4 vCPUs (Intel Xeon), summing to 44 s.", "BLYP relaxation (8 atoms, 500 k-points, 5 steps): 14 s on 4 vCPUs (Intel Xeon).", "BLYP single point with band energies (8 atoms, 500 k-points, bands at 100 k-points): 18 s on 4 vCPUs (Intel Xeon).", "Together these used 5.1 vCPU-minutes."]}}